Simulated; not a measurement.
{"formula": "Bi2Se3", "space_group": "P2_1/m", "property": "infrared spectrum", "method": {"name": "r²SCAN+rVV10, from the harmonic vibrations at Γ and the Born charges, with the response to a field in r²SCAN", "program": "dft", "known_error": "In our tests of r²SCAN on 200 measured infrared and Raman lines of 41 crystals, half of the frequencies were within 1.6% and nine in ten within 7%, soft ones worst, but no intensity was compared with a measurement."}, "notes": ["By symmetry, the optical modes are 10Ag + 5Bg, seen in Raman spectra alone; and 4Au + 8Bu, seen in infrared spectra alone.", "Only a few kinds of bond are examined in naming a mode's motion, so it may also stretch others.", "The lines are at their harmonic, transverse frequencies. Stability away from Γ wasn't calculated. Intensities are areas, averaged over directions and for a mole of the formula as it's written. A relative one has the largest as 100, and is null where symmetry forbids the line. Brackets give the direction of the field that is absorbed. Only the main shares of the kinetic energy are given.", "The remaining notes are on the crystal's structure and ground state.", "The ground state's two gaps alone don't show whether spin–orbit coupling has inverted the bands.", "Without spin–orbit coupling, the gap in r²SCAN+rVV10 of a compound of Pb, Bi or Po can be far wider than the real one, as it is in PbTe and Bi₂Te₃.", "With spin–orbit coupling a gap in r²SCAN+rVV10 is usually too narrow, unless the bands are inverted, so it needn't be nearer the real one than the gap without."], "caution": "Some of these results are doubtful; see the notes after them.", "values": {"infrared_active_lines": 12, "strongest_line_cm-1": 77, "its_intensity_km_per_mol": 930, "total_intensity_km_per_mol": 2238, "highest_polar_longitudinal_frequency_cm-1": 187, "lines": [{"frequency_cm-1": 32, "symmetry": "Au (∥ b)", "relative_intensity": 0, "raman_active": false, "kinetic_energy": "Bi 85%"}, {"frequency_cm-1": 33, "symmetry": "Ag", "relative_intensity": null, "raman_active": true, "kinetic_energy": "Bi 74%, Se 26%"}, {"frequency_cm-1": 39, "symmetry": "Bu (⊥ b)", "relative_intensity": 7, "raman_active": false, "kinetic_energy": "Bi 79%, Se 21%"}, {"frequency_cm-1": 43, "symmetry": "Bg", "relative_intensity": null, "raman_active": true, "kinetic_energy": "Bi 88%"}, {"frequency_cm-1": 50, "symmetry": "Ag", "relative_intensity": null, "raman_active": true, "kinetic_energy": "Bi 86%"}, {"frequency_cm-1": 54, "symmetry": "Bg", "relative_intensity": null, "raman_active": true, "kinetic_energy": "Bi 89%"}, {"frequency_cm-1": 60, "symmetry": "Bu (⊥ b)", "relative_intensity": 29, "raman_active": false, "kinetic_energy": "Bi 67%, Se 33%"}, {"frequency_cm-1": 74, "symmetry": "Ag", "relative_intensity": null, "raman_active": true, "kinetic_energy": "Bi 51%, Se 49%"}, {"frequency_cm-1": 77, "symmetry": "Au (∥ b)", "relative_intensity": 100, "raman_active": false, "kinetic_energy": "Se 68%, Bi 32%", "motion": "stretches Bi–Se"}, {"frequency_cm-1": 80, "symmetry": "Bg", "relative_intensity": null, "raman_active": true, "kinetic_energy": "Se 89%", "motion": "stretches Bi–Se"}, {"frequency_cm-1": 85, "symmetry": "Ag", "relative_intensity": null, "raman_active": true, "kinetic_energy": "Se 58%, Bi 42%"}, {"frequency_cm-1": 85, "symmetry": "Bu (⊥ b)", "relative_intensity": 32, "raman_active": false, "kinetic_energy": "Se 74%, Bi 26%", "motion": "stretches Bi–Se"}, {"frequency_cm-1": 100, "symmetry": "Ag", "relative_intensity": null, "raman_active": true, "kinetic_energy": "Se 59%, Bi 41%"}, {"frequency_cm-1": 113, "symmetry": "Ag", "relative_intensity": null, "raman_active": true, "kinetic_energy": "Se 69%, Bi 31%"}, {"frequency_cm-1": 115, "symmetry": "Bu (⊥ b)", "relative_intensity": 48, "raman_active": false, "kinetic_energy": "Se 76%, Bi 24%", "motion": "stretches Bi–Se"}, {"frequency_cm-1": 119, "symmetry": "Au (∥ b)", "relative_intensity": 0, "raman_active": false, "kinetic_energy": "Se 86%"}, {"frequency_cm-1": 124, "symmetry": "Bg", "relative_intensity": null, "raman_active": true, "kinetic_energy": "Se 91%"}, {"frequency_cm-1": 125, "symmetry": "Ag", "relative_intensity": null, "raman_active": true, "kinetic_energy": "Se 85%"}, {"frequency_cm-1": 136, "symmetry": "Au (∥ b)", "relative_intensity": 4, "raman_active": false, "kinetic_energy": "Se 96%"}, {"frequency_cm-1": 137, "symmetry": "Bg", "relative_intensity": null, "raman_active": true, "kinetic_energy": "Se 97%"}, {"frequency_cm-1": 139, "symmetry": "Bu (⊥ b)", "relative_intensity": 0, "raman_active": false, "kinetic_energy": "Se 90%"}, {"frequency_cm-1": 149, "symmetry": "Bu (⊥ b)", "relative_intensity": 15, "raman_active": false, "kinetic_energy": "Se 94%", "motion": "stretches Bi–Se"}, {"frequency_cm-1": 154, "symmetry": "Ag", "relative_intensity": null, "raman_active": true, "kinetic_energy": "Se 78%, Bi 22%", "motion": "stretches Bi–Se"}, {"frequency_cm-1": 170, "symmetry": "Ag", "relative_intensity": null, "raman_active": true, "kinetic_energy": "Se 91%", "motion": "stretches Bi–Se"}, {"frequency_cm-1": 173, "symmetry": "Bu (⊥ b)", "relative_intensity": 3, "raman_active": false, "kinetic_energy": "Se 70%, Bi 30%", "motion": "stretches Bi–Se"}, {"frequency_cm-1": 174, "symmetry": "Ag", "relative_intensity": null, "raman_active": true, "kinetic_energy": "Se 71%, Bi 29%", "motion": "stretches Bi–Se"}, {"frequency_cm-1": 181, "symmetry": "Bu (⊥ b)", "relative_intensity": 2, "raman_active": false, "kinetic_energy": "Se 70%, Bi 30%", "motion": "stretches Bi–Se"}]}, "structure": {"cell": {"a": 7.186, "b": 4.129, "c": 10.518, "beta": 99.43}, "sites": [["Bi", "2e", 0.1417, 0.25, 0.1412], ["Bi", "2e", 0.2668, 0.25, 0.5168], ["Se", "2e", 0.5306, 0.25, 0.3313], ["Se", "2e", 0.7614, 0.25, 0.0248], ["Se", "2e", 0.9483, 0.25, 0.6626]], "relaxed_in": "r²SCAN+rVV10", "starting_structure": "a calculated one from the Open Quantum Materials Database"}, "ground_state": {"method": "r²SCAN+rVV10", "program": "dft", "energy_above_hull_meV_per_atom": 36, "magnetic_order": "none"}, "notes_on_the_results": {"notes": ["The Born charges, as means over directions and each element's atoms, are 5.04 for Bi and −3.36 for Se. A line's dipole needn't follow from the mean Born charges, since their principal values run from 1.68 to 7.33 for Bi and from −5.04 to −0.91 for Se.", "Spin–orbit coupling more than halves the gap in r²SCAN+rVV10, so these values, which leave it out, may be far off.", "The remaining notes are on the crystal's structure and ground state.", "The crystal lies 36 meV per atom above another structure of this formula, a measured one (COD 9011965) in space group R-3m."]}, "run_times": {"this_property": ["r²SCAN+rVV10 finite-difference Γ-point phonons with their ground state (10 atoms, 80 k-points): 1.7 min on 16 vCPUs (AMD EPYC).", "r²SCAN DFPT permittivity and Born charges with their ground state (10 atoms, 80 k-points, further k-points of its own for the field's response): 1.7 min on 16 vCPUs (AMD EPYC).", "Together these used 54 vCPU-minutes."]}}